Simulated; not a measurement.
{"material": "amorphous SiO₂/largely crystalline HfO₂ with an oxide layer of 75% V and 25% Ge", "family": "dipole layers between amorphous silica and largely crystalline hafnia", "design": {"dopant": "Ge", "codopant": "V", "share": 75}, "added_cations_1e14_per_cm2": {"Ge": 1.81, "V": 5.44}, "method": "Learned potentials made this structure. NEP89 quenched the two films, and PET-MAD relaxed them, and then, with every mass set to 25 u, melted the middle of the stack at 5000 K, held it at 3200 K for 4.5 ps, cooled it to 1400 K in 9 ps and then to 100 K, and relaxed it. r²SCAN at 500 eV (PAW, Γ point, dipole correction) then relaxed it for up to 12 steps, towards 0.12 eV/Å. Atoms tagged 0 stayed where the potentials put them, and those tagged 2 moved as one body. The undoped stacks' and crystalline oxides' values were calculated beforehand in the DFT code, with the same PAW files. A threshold shift is the vacuum step of a blank, which is the same stack with a layer of HfO₂, less this stack's.", "check_against_measurements": "This method missed its check: for six elements, differences between mean shifts were 0.32 V off, where 0.25 was allowed and predicting no change gives 0.44. That supports a large change's direction, and not its size. The other quantities are unchecked. No measured shift was compared for Ge. No measured shift was compared for V.", "limits": "There is no silicon channel, gate metal or fixed charge, and the layer was put at the interface by hand. The potentials have no explicit long-range electrostatics. PET-MAD's energies favour large dipoles more than r²SCAN's do, so it probably exaggerates differences between layers. The slab's free faces can set its gap. The melt's height is fixed by an assumed volume for each oxide, which the added thickness mostly repeats.", "note": "This is one small glass. Its step scatters from glass to glass by 0.6 to 1.2 V, depending on the layer, so only the mean of many is a prediction. A state's shares are as the DFT code divides it among the atoms, and another division would give other shares.", "zero_of_the_shifts": "The blank only adds HfO₂ to HfO₂, which should shift nothing, yet its vacuum step lies 0.26 ± 0.05 V from that of the stack with no layer, for an unknown cause. So the zero of these shifts is unsure by about that much, and those from the blank were mostly more negative than the measured ones.", "threshold_shift_of_all_cells_V": {"mean": -0.283, "standard_error": 0.065, "cells": 126, "mean_from_the_stack_with_no_layer": -0.012}, "r2SCAN": {"vacuum_step_hafnia_less_silica_eV": -1.057, "slab_gap_eV": 1.885, "highest_filled_state_shares": {"O": 0.96, "Si": 0.0, "Hf": 0.03, "V": 0.01, "Ge": 0.0}, "lowest_empty_state_shares": {"O": 0.23, "Si": 0.0, "Hf": 0.03, "V": 0.74, "Ge": 0.0}, "threshold_shift_V": -0.219, "largest_force_left_eV_per_angstrom": 0.444, "dopants": {"Ge": {"effective_coordination_number": 3.98, "oxygen_bond_angstrom": 1.744, "share_of_its_oxygens_on_Si": 0.62, "share_of_its_oxygens_on_Hf": 0.38}, "V": {"effective_coordination_number": 3.93, "oxygen_bond_angstrom": 1.724, "share_of_its_oxygens_on_Si": 0.25, "share_of_its_oxygens_on_Hf": 0.46}}, "Si_O_Si_bridges": 42, "oxygens_on_one_Si": 12, "O_O_bonds": 0}, "structure_from_the_learned_potentials": {"cell_angstrom": [10.5, 10.5, 30.0], "elements": "O O O O O O Si O Si Si Si O O O O O Si Si Si O O O O O O Si Si Si O O O Si O O O O Si O O O O Si O O O O Si Si O O Si Si O O Si O O O O O Si Si Si Si O O O Si O O O Si O O Hf O O Hf Hf Hf O O O Hf O O O O Hf O O O Hf O O Hf O O O O Hf O Hf O O Hf O O O O O O Hf Hf Hf O Hf Hf O O O Hf Hf O Hf O O O Hf O Hf O O O O O O O O Hf Hf O O Hf O O O O O O V O O O O V Ge O O V O O V Ge V O O O V O O", "tags": "010001100100101110101101100111011110100001101111011100001100000110101010222211121121122122122121222111221222211122111111122211121211212121222211111111111111111111111111111", "positions_angstrom": [[2.609, 7.785, 8.327], [3.591, 7.507, 11.797], [5.663, 5.964, 8.544], [4.306, 8.141, 6.379], [8.296, 1.01, 6.216], [8.181, 8.273, 12.211], [7.849, 0.394, 11.046], [8.242, 5.737, 7.539], [5.286, 4.387, 8.478], [9.232, 4.364, 11.504], [10.488, 8.053, 6.493], [6.395, 3.799, 7.469], [2.964, 2.754, 11.662], [2.153, 3.563, 5.759], [5.679, 3.793, 9.945], [1.195, 9.801, 9.533], [1.311, 2.827, 11.582], [8.825, 5.439, 6.053], [1.278, 8.194, 9.165], [3.838, 4.085, 7.816], [4.581, 1.11, 10.171], [1.503, 6.779, 13.262], [0.274, 1.742, 6.049], [7.699, 3.968, 11.879], [1.235, 2.454, 15.9], [6.728, 1.001, 6.546], [0.624, 3.317, 6.293], [0.873, 0.909, 15.732], [7.794, 6.989, 9.795], [9.394, 0.029, 10.721], [6.477, 1.127, 8.174], [5.662, 0.27, 9.298], [10.437, 3.577, 12.26], [6.759, 9.999, 10.23], [5.518, 2.498, 12.171], [6.797, 8.0, 7.563], [0.369, 3.57, 9.396], [1.538, 8.068, 5.975], [9.853, 0.628, 8.244], [2.889, 5.972, 6.304], [6.051, 10.086, 6.122], [1.988, 7.696, 12.004], [0.626, 1.956, 9.994], [4.785, 4.361, 5.399], [3.792, 0.48, 12.628], [1.471, 4.111, 10.408], [4.199, 1.719, 11.654], [0.034, 0.417, 9.666], [9.567, 6.902, 5.755], [9.406, 4.044, 9.883], [7.356, 9.23, 13.246], [7.888, 6.897, 11.41], [9.976, 4.324, 5.723], [4.895, 9.647, 8.444], [7.15, 6.618, 8.356], [6.222, 2.207, 5.562], [1.603, 9.206, 12.391], [1.26, 7.396, 10.573], [7.487, 4.775, 5.29], [0.604, 3.731, 7.848], [3.409, 4.463, 6.282], [5.507, 8.925, 7.125], [6.265, 3.812, 5.848], [6.587, 3.092, 11.113], [9.499, 8.936, 16.828], [0.049, 7.833, 8.145], [7.515, 1.887, 10.535], [2.859, 7.511, 6.744], [9.171, 5.96, 11.767], [9.984, 9.557, 6.144], [7.568, 0.216, 12.628], [9.77, 0.587, 6.637], [8.944, 3.556, 22.696], [1.951, 8.808, 22.703], [7.194, 10.221, 23.181], [3.694, 1.162, 24.71], [0.105, 2.085, 20.762], [3.913, 0.652, 19.114], [1.998, 3.032, 20.604], [5.446, 2.308, 24.284], [1.666, 7.877, 16.126], [5.592, 3.582, 16.14], [3.699, 8.853, 24.661], [0.136, 0.621, 19.235], [5.632, 4.279, 18.961], [1.947, 6.086, 22.893], [7.197, 6.412, 24.705], [0.234, 4.644, 21.124], [7.196, 4.971, 23.18], [1.946, 3.558, 22.699], [3.623, 4.936, 17.486], [5.449, 3.554, 22.697], [3.695, 10.22, 23.184], [7.269, 7.539, 20.789], [8.946, 8.805, 22.699], [3.765, 5.85, 19.322], [0.197, 6.412, 24.708], [5.444, 0.834, 22.896], [7.196, 1.163, 24.706], [3.933, 2.149, 20.627], [0.215, 5.918, 19.538], [3.697, 7.365, 20.872], [8.945, 2.309, 24.281], [3.697, 3.603, 24.655], [1.428, 4.088, 18.939], [1.948, 7.557, 24.285], [1.946, 0.835, 22.895], [0.195, 1.163, 24.708], [3.698, 6.41, 24.706], [3.564, 4.625, 20.902], [5.476, 6.896, 19.127], [8.967, 4.591, 19.145], [0.196, 10.222, 23.184], [3.696, 4.971, 23.179], [7.326, 5.992, 19.345], [2.002, 6.83, 19.1], [5.726, 3.096, 20.602], [0.36, 3.619, 17.207], [7.166, 4.698, 21.036], [3.06, 9.264, 18.49], [6.862, 10.088, 20.996], [5.447, 7.558, 24.281], [1.946, 2.308, 24.283], [0.195, 8.854, 24.659], [5.414, 8.438, 20.606], [3.726, 9.924, 20.955], [7.498, 2.06, 20.592], [8.946, 0.832, 22.893], [2.026, 8.522, 20.542], [5.444, 8.806, 22.696], [9.172, 8.542, 20.614], [9.056, 7.098, 19.214], [5.447, 6.083, 22.891], [2.015, 1.237, 19.488], [7.194, 8.854, 24.656], [1.127, 0.136, 17.167], [7.196, 3.605, 24.657], [5.833, 1.588, 19.048], [0.193, 3.605, 24.654], [0.196, 4.973, 23.181], [8.947, 7.558, 24.284], [8.947, 6.084, 22.893], [0.321, 7.36, 21.023], [9.042, 3.307, 20.641], [10.472, 5.79, 17.416], [8.757, 10.246, 19.468], [0.288, 9.952, 21.1], [9.157, 4.131, 16.066], [1.465, 5.171, 15.412], [9.781, 0.698, 15.41], [5.064, 7.21, 12.762], [3.816, 2.066, 17.634], [9.768, 6.674, 14.989], [7.842, 9.203, 14.771], [7.547, 0.204, 17.362], [4.701, 3.579, 17.438], [1.623, 8.936, 17.509], [5.66, 9.682, 18.937], [4.656, 6.417, 14.054], [1.033, 6.638, 14.961], [9.958, 2.164, 18.157], [1.901, 0.122, 14.76], [6.993, 0.277, 19.302], [2.118, 0.213, 13.047], [9.067, 5.763, 16.398], [1.033, 1.417, 12.442], [0.583, 8.986, 18.946], [7.638, 6.13, 17.19], [8.599, 10.058, 16.141], [6.409, 6.403, 11.923], [5.802, 8.749, 13.217]]}, "structure_after_r2SCAN": {"cell_angstrom": [10.5, 10.5, 30.0], "elements": "O O O O O O Si O Si Si Si O O O O O Si Si Si O O O O O O Si Si Si O O O Si O O O O Si O O O O Si O O O O Si Si O O Si Si O O Si O O O O O Si Si Si Si O O O Si O O O Si O O Hf O O Hf Hf Hf O O O Hf O O O O Hf O O O Hf O O Hf O O O O Hf O Hf O O Hf O O O O O O Hf Hf Hf O Hf Hf O O O Hf Hf O Hf O O O Hf O Hf O O O O O O O O Hf Hf O O Hf O O O O O O V O O O O V Ge O O V O O V Ge V O O O V O O", "tags": "010001100100101110101101100111011110100001101111011100001100000110101010222211121121122122122121222111221222211122111111122211121211212121222211111111111111111111111111111", "positions_angstrom": [[2.609, 7.785, 8.327], [3.608, 7.515, 11.74], [5.663, 5.964, 8.544], [4.306, 8.141, 6.379], [8.296, 1.01, 6.216], [8.191, 8.226, 12.241], [7.839, 0.359, 11.07], [8.242, 5.737, 7.539], [5.286, 4.387, 8.478], [9.225, 4.325, 11.505], [10.488, 8.053, 6.493], [6.395, 3.799, 7.469], [2.954, 2.712, 11.661], [2.153, 3.563, 5.759], [5.688, 3.78, 9.941], [1.188, 9.785, 9.514], [1.306, 2.782, 11.612], [8.825, 5.439, 6.053], [1.276, 8.181, 9.154], [3.838, 4.085, 7.816], [4.593, 1.112, 10.163], [1.512, 6.726, 13.156], [0.274, 1.742, 6.049], [7.693, 3.936, 11.888], [1.596, 1.724, 16.284], [6.728, 1.001, 6.546], [0.624, 3.317, 6.293], [1.211, 0.228, 15.901], [7.795, 6.988, 9.794], [9.378, -0.006, 10.718], [6.477, 1.127, 8.174], [5.669, 0.263, 9.298], [10.429, 3.537, 12.266], [6.751, 9.978, 10.237], [5.504, 2.484, 12.18], [6.797, 8.0, 7.563], [0.37, 3.533, 9.403], [1.538, 8.068, 5.975], [9.853, 0.628, 8.244], [2.889, 5.972, 6.304], [6.051, 10.086, 6.122], [1.991, 7.657, 11.929], [0.616, 1.914, 10.024], [4.785, 4.361, 5.399], [3.803, 0.432, 12.592], [1.463, 4.067, 10.42], [4.196, 1.694, 11.652], [0.02, 0.387, 9.668], [9.567, 6.902, 5.755], [9.403, 4.0, 9.884], [7.359, 9.176, 13.276], [7.886, 6.87, 11.409], [9.976, 4.324, 5.723], [4.895, 9.647, 8.444], [7.15, 6.618, 8.356], [6.222, 2.207, 5.562], [1.583, 9.185, 12.214], [1.252, 7.322, 10.516], [7.487, 4.775, 5.29], [0.604, 3.731, 7.848], [3.409, 4.463, 6.282], [5.507, 8.925, 7.125], [6.265, 3.812, 5.848], [6.575, 3.072, 11.121], [9.619, 8.134, 16.658], [0.049, 7.833, 8.145], [7.502, 1.854, 10.564], [2.859, 7.511, 6.744], [9.162, 5.922, 11.752], [9.984, 9.557, 6.144], [7.571, 0.161, 12.652], [9.77, 0.587, 6.637], [9.648, 2.5, 22.832], [2.655, 7.751, 22.838], [7.899, 9.165, 23.317], [4.399, 0.105, 24.846], [0.893, 1.044, 21.055], [4.607, -0.29, 19.134], [2.7, 2.053, 20.718], [6.15, 1.252, 24.42], [2.072, 7.218, 16.086], [6.299, 2.776, 16.209], [4.404, 7.796, 24.797], [0.866, -0.409, 19.507], [6.317, 3.319, 19.097], [2.652, 5.03, 23.029], [7.901, 5.356, 24.841], [0.875, 3.656, 21.242], [7.9, 3.915, 23.315], [2.651, 2.502, 22.834], [4.3, 4.033, 17.64], [6.153, 2.498, 22.833], [4.4, 9.164, 23.32], [7.913, 6.384, 21.0], [9.65, 7.749, 22.835], [4.496, 4.874, 19.477], [0.902, 5.356, 24.843], [6.149, -0.222, 23.031], [7.901, 0.106, 24.841], [4.584, 1.151, 20.791], [0.889, 4.978, 19.666], [4.428, 6.348, 21.039], [9.649, 1.253, 24.416], [4.402, 2.547, 24.791], [1.992, 3.112, 19.08], [2.653, 6.5, 24.421], [2.651, -0.221, 23.03], [0.9, 0.107, 24.844], [4.402, 5.354, 24.842], [4.27, 3.622, 21.04], [6.176, 5.956, 19.244], [9.668, 3.603, 19.231], [0.9, 9.166, 23.319], [4.401, 3.915, 23.315], [7.993, 4.976, 19.486], [2.713, 5.816, 19.309], [6.388, 2.086, 20.74], [0.576, 2.663, 17.645], [7.905, 3.599, 21.144], [4.049, 8.678, 17.862], [7.784, 8.916, 21.169], [6.151, 6.502, 24.417], [2.651, 1.252, 24.419], [0.9, 7.797, 24.794], [6.132, 7.435, 20.744], [4.35, 8.875, 20.93], [8.2, 0.957, 20.711], [9.65, -0.224, 23.029], [2.678, 7.413, 20.753], [6.149, 7.75, 22.832], [9.678, 7.563, 20.776], [9.711, 6.149, 19.353], [6.151, 5.027, 23.026], [2.705, 0.365, 19.441], [7.898, 7.798, 24.791], [1.487, -0.718, 17.203], [7.901, 2.549, 24.793], [6.462, 0.64, 19.255], [0.898, 2.548, 24.79], [0.9, 3.916, 23.316], [9.651, 6.502, 24.42], [9.651, 5.028, 23.029], [0.938, 6.38, 21.144], [9.781, 2.226, 20.719], [11.081, 4.835, 17.49], [9.485, 9.156, 19.463], [0.938, 8.899, 21.216], [9.61, 3.225, 16.231], [2.099, 4.739, 14.878], [10.096, 0.118, 15.666], [5.047, 7.19, 12.73], [4.589, 1.187, 17.685], [10.147, 5.844, 15.086], [7.845, 9.119, 14.804], [8.078, -0.412, 17.656], [5.403, 2.703, 17.513], [2.439, 8.273, 17.412], [6.428, 8.747, 19.16], [4.602, 6.369, 13.996], [1.39, 6.139, 14.82], [10.325, 1.193, 18.752], [2.079, -0.325, 14.674], [7.744, -0.62, 19.453], [2.138, 0.115, 12.998], [9.638, 4.875, 16.495], [1.056, 1.385, 12.529], [1.678, 8.132, 19.016], [8.261, 5.25, 17.368], [8.876, 9.468, 16.222], [6.399, 6.383, 11.911], [5.803, 8.698, 13.244]]}, "run_times": ["melt and quench of 2 cells with the learned potential PET-MAD, 64 runs (171 atoms): 2,425 to 5,981 s each on 4 vCPUs (AMD EPYC, Intel Xeon).", "r²SCAN relaxation, 128 runs (171 atoms): 120 to 1,253 s each on 16 vCPUs (AMD EPYC, Intel Xeon).", "HSE06 single point, 4 runs (171 atoms): 640 to 1,909 s each on 16 vCPUs (AMD EPYC, Intel Xeon)."]}